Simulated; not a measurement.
{"formula": "SrPbZn2F8", "space_group": "I-4", "property": "relaxed structure and formation energy", "method": {"name": "r²SCAN", "program": "dft", "known_error": "On oxides and halides in our tests, it missed measured formation enthalpies by 0.07 eV per atom and volumes by 1% on average. Its competing phases and elements may have used any of our builds. Put on one zero, their energies agreed within 0.13 meV per atom in nine of ten, but about one magnetic run in fifty ended in another state."}, "notes": ["A learned potential took the relaxation's first steps, and DFT finished it. No distortion of lower symmetry was looked for, except any that an order of spins or orbitals brings, so the crystal may be unstable against one.", "The values with spin–orbit coupling rest on a further run, with no atom moved. All the others leave it out. In our tests on four compounds of Pb, formation energies lay 0.12 eV per atom below measured enthalpies on average without the coupling, and 0.03 below with it.", "The hull is built from a list of measured and predicted phases of these elements, in the same method. Most of those were relaxed by a learned potential and then loosely by DFT, which in a few left the potential's cell as it was.", "Without spin–orbit coupling, which lowers free atoms of Tl, Pb, Bi and Po, the cohesive energy is too high.", "A label such as Zn1 counts that element's sites, in the structure's order.", "The formation energy is relative to fcc Sr (ferromagnetic in r²SCAN, unlike the real metal; the moments lower that metal by about 8 meV per Sr atom), fcc Pb, hcp Zn and F₂ molecules.", "Our list of phases has no other structure of this formula, so none was compared.", "Without spin–orbit coupling, the gap in r²SCAN of a halide of Tl or Pb is typically about 10% too narrow.", "With spin–orbit coupling a gap in r²SCAN is usually too narrow, so it needn't be nearer the real one than the gap without."], "structure": {"cell": {"a": 5.476, "c": 11.723}, "sites": [["Sr", "2a", 0, 0, 0], ["Pb", "2c", 0, 0.5, 0.25], ["Zn", "2b", 0, 0, 0.5], ["Zn", "2d", 0, 0.5, 0.75], ["F", "8g", 0.1615, 0.2499, 0.8368], ["F", "8g", 0.1675, 0.7497, 0.4162]], "relaxed_in": "r²SCAN", "before_relaxation": {"source": "a calculated one from the Alexandria database", "space_group": "I-4", "cell": {"a": 5.566, "c": 11.938}, "sites": [["Sr", "2a", 0, 0, 0], ["Pb", "2c", 0, 0.5, 0.25], ["Zn", "2b", 0, 0, 0.5], ["Zn", "2d", 0, 0.5, 0.75], ["F", "8g", 0.159, 0.2454, 0.835], ["F", "8g", 0.1644, 0.7446, 0.4181]]}}, "values": {"formation_energy_eV_per_atom": -2.975, "energy_above_hull_meV_per_atom": 23, "cohesive_energy_eV_per_atom": 4.19, "band_gap_eV": 5.44, "gap_is_direct": true, "least_direct_gap_eV": 5.44, "density_g_per_cm3": 5.46, "volume_Å3_per_atom": 14.64, "magnetic_order": "none", "formation_energy_with_spin_orbit_eV_per_atom": -2.943, "band_gap_with_spin_orbit_eV": 5.11, "least_direct_gap_with_spin_orbit_eV": 5.11, "dimensions_of_bonding": 3, "is_polar": false, "nearest_neighbours_Å": {"Zn–F": 1.92, "Sr–F": 2.48, "Pb–F": 2.52}, "neighbours": {"Sr": "8 F (4 at 2.48 and 4 at 2.51 Å) [SrF₈ triangular dodecahedron]", "Pb": "8 F (4 at 2.52 and 4 at 2.55 Å) [PbF₈ triangular dodecahedron]", "Zn1": "4 F at 1.92 Å [ZnF₄ tetrahedron, angles 105 to 118°]", "Zn2": "4 F at 1.92 Å [ZnF₄ tetrahedron, angles 106 to 116°]", "F1": "1 Zn at 1.92 Å, 1 Sr at 2.51 Å and 1 Pb at 2.52 Å", "F2": "1 Zn at 1.92 Å, 1 Sr at 2.48 Å and 1 Pb at 2.55 Å"}, "shortest_distances_of_other_pairs_Å": {"Sr–Zn": 3.87, "Pb–Zn": 3.87}, "lowest_mixture_of_other_formulas": [{"formula": "ZnF2", "space_group": "P4_2/mnm", "share_of_atoms": 0.375, "formation_energy_eV_per_atom": -2.591, "structure_is_from": "the Materials Project"}, {"formula": "Pb2ZnF6", "space_group": "P4_2/ncm", "share_of_atoms": 0.375, "formation_energy_eV_per_atom": -2.576, "structure_is_from": "the Materials Project"}, {"formula": "SrF2", "space_group": "Fm-3m", "share_of_atoms": 0.25, "formation_energy_eV_per_atom": -4.24, "structure_is_from": "the Materials Project"}], "energy_above_that_mixture_meV_per_atom": 23}, "notes_on_the_results": {"notes": ["Through its 8 F, Sr shares edges with 4 Pb, and corners with 8 Zn. Through its 8 F, Pb shares edges with 4 Sr, and corners with 8 Zn. Through its 4 F, each Zn shares corners with 4 Sr and 4 Pb.", "No moments survive from a start with parallel spins.", "The band gap is direct, at the zone-boundary point k = (0, 0, 1). Here k is in the reciprocal axes of the conventional cell."]}, "run_times": {"relaxation_and_ground_state": ["The learned potential PET-MAD, first guess at the structure, which DFT may not use (12 atoms): 12 s on 4 vCPUs (Intel Xeon).", "r²SCAN single point, 2 runs (12 atoms): 14 s (32 k-points) and 22 s (75 k-points, spin-polarised) on 4 vCPUs (Intel Xeon).", "r²SCAN relaxation (12 atoms, 75 k-points, 5 steps): 31 s on 4 vCPUs (Intel Xeon).", "r²SCAN relaxation (12 atoms, 200 k-points, 2 steps): 7 s on 16 vCPUs (Intel Xeon).", "r²SCAN single point with band energies, 2 runs (12 atoms, 75 k-points): 12 s (bands at 11 k-points) and 36 s (bands at 49 k-points) on 4 vCPUs (Intel Xeon).", "r²SCAN+SOC single point with band energies (12 atoms, 32 k-points, bands at 9 k-points): 45 s on 4 vCPUs (Intel Xeon).", "r²SCAN+SOC single point with band energies (12 atoms, 32 k-points, with a search for the band edges over many further k-points): 20 s on 16 vCPUs (Intel Xeon).", "Together these used 19 vCPU-minutes."]}}